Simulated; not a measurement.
{"formula": "MgTiO3", "space_group": "R3c", "property": "thermal expansion", "method": {"name": "the quasi-harmonic approximation to first order (Grüneisen's relation), by finite displacements in r²SCAN", "program": "The DFT code for the forces and stresses, with our own scripts for the phonons and their sums", "known_error": "In our test of r²SCAN on 31 insulators without moments, mostly simple and all bonded in three dimensions, the mean coefficient near 300 K was typically 9% from the measured one, and nine in ten were within 20%, while the seven whose axes were compared, all uniaxial, were typically 1 × 10⁻⁶/K off along an axis and 4 at worst, which a crystal that expands more may exceed."}, "notes": ["The phonons are frozen waves at 2 special wavevectors, in supercells of up to 40 atoms, with the crystal pulled and pushed by up to 0.8%.", "The modes and the stiffness are kept as at 0 K, so above 300 K a real crystal's coefficient usually rises further than these do.", "The full quasi-harmonic approximation, which lets the crystal soften as it swells and here, as a simplification, takes each frequency as a straight line in the strain, tends to overshoot in insulators.", "The listed modes are at the volume of 0 K, and their Grüneisen parameters are for pressure from all sides. A single mode's is less sure than a group's, above all at a low frequency.", "Left out are defects, melting and other changes of phase, and any anharmonicity beyond the modes' shift with strain.", "A mean coefficient is over the directions, and at one temperature unless a range is named. The bulk moduli are Reuss's bound. Those at 0 and 300 K are the static lattice's at those temperatures' volumes, so they have only the softening that comes from swelling. The modes are grouped by frequency, and their Grüneisen parameters are weighted by heat capacity. Those, the thermal pressures and any compliances are at the volume of 0 K with zero-point motion, and the mean coefficient is the thermal pressure over three times the modulus there.", "Wavevectors q are in the reciprocal axes of the conventional cell.", "The remaining notes are on the crystal's structure and ground state.", "In a wide-gap oxide of Ti, V, Nb, Ta, Mo or W, the gap in r²SCAN is typically 0 to 15% below the measured edge of absorption, by our tests."], "caution": "The crystal's structure or ground state is in some doubt; see the notes after the results.", "values": {"mean_linear_expansion_at_300_K_1e-6_per_K": 7.8, "expansion_by_axis_at_300_K_1e-6_per_K": {"a": 7.9, "b": 7.9, "c": 7.7}, "thermal_pressure_by_axis_at_300_K_MPa_per_K": {"a": 4.2, "b": 4.2, "c": 3.5}, "compliances_at_0_K_per_TPa": {"S11 + S12": 2.59, "S13": -0.87, "S33": 4.26}, "mean_linear_expansion_by_temperature_1e-6_per_K": {"100 K": 2.2, "200 K": 5.9, "300 K": 7.8, "400 K": 8.8, "500 K": 9.3, "700 K": 9.7, "1000 K": 10.0, "1300 K": 10.1}, "mean_linear_expansion_from_300_to_1000_K_1e-6_per_K": 9.5, "fully_quasi_harmonic_expansion_at_300_K_1e-6_per_K": 8.1, "mean_gruneisen_parameter_at_300_K": 1.33, "mean_frequency_by_third_of_the_modes_cm-1": {"lowest": 228, "middle": 370, "highest": 593}, "gruneisen_parameter_by_third_of_the_modes": {"lowest": 1.2, "middle": 1.6, "highest": 1.1}, "part_of_mean_expansion_by_third_of_the_modes_1e-6_per_K": {"lowest": 3.0, "middle": 3.3, "highest": 1.6}, "thermal_pressure_at_300_K_MPa_per_K": 3.9, "zero_point_swelling_percent_of_volume": 0.83, "volume_at_300_K_Å3_per_atom": 10.31, "density_at_300_K_g_per_cm3": 3.87, "static_bulk_modulus_GPa": 175, "bulk_modulus_at_0_K_GPa": 168, "bulk_modulus_at_300_K_GPa": 165, "heat_capacity_at_constant_pressure_at_300_K_J_per_K_mol_atoms": 18.6, "specific_heat_at_300_K_J_per_g_K": 0.772, "calculated_wavevectors": [{"at": "q = (0, 0, 3/4)", "percent_of_zone": 25.0, "modes_as_cm-1_and_gruneisen_parameter": [[80, 2.7], [80, 2.7], [154, 1.2], [223, 1.89], [223, 1.89], [244, 1.13], [286, 2.04], [286, 2.04], [287, 0.96], [321, 0.8], [321, 0.8], [341, 1.06], [341, 1.06], [362, 1.41], [366, 1.74], [366, 1.74], [395, 1.67], [412, 2.06], [412, 2.06], [421, 1.38], [453, 1.28], [453, 1.28], [505, 0.9], [524, 1.15], [584, 1.18], [584, 1.18], [614, 0.81], [614, 0.81], [792, 0.75], [796, 0.83]]}, {"at": "q = (0, 1/2, 1/4)", "percent_of_zone": 75.0, "modes_as_cm-1_and_gruneisen_parameter": [[169, 1.2], [171, 0.71], [179, 1.92], [193, 0.23], [230, 0.88], [230, 0.84], [273, 1.01], [280, 1.42], [293, 1.08], [299, 1.26], [313, 1.53], [325, 1.71], [334, 1.34], [354, 1.29], [364, 1.25], [367, 1.8], [392, 2.12], [398, 1.81], [419, 1.76], [420, 1.97], [453, 1.29], [459, 1.76], [486, 1.52], [499, 1.09], [574, 1.05], [600, 0.64], [612, 0.86], [671, 0.65], [787, 0.73], [797, 0.71]]}]}, "measured": ["Measured on MgTiO3 (R-3): bulk modulus 161 GPa (single crystal, high-pressure single-crystal X-ray diffraction).", "Measured on MgTiO3 (R-3): density 4 g/cm³.", "Measured on MgTiO3 (R-3): density 3.91 g/cm³ (single crystal, synthetic crystals, specific gravity).", "Measured on MgTiO3 (geikielite, rhombohedral, R-3): density 3.896 g/cm³ (X-ray).", "Measured on MgTiO3 (R-3): heat capacity 91.5 J/(mol K) (298 K).", "Measured on MgTiO3 (R-3): heat capacity 91.88 J/(mol K) (298 K).", "Measured on MgTiO3 (R-3): linear thermal expansion coefficient 9.2 10⁻⁶/K (313 to 673 K, commercial dielectric ceramic grade).", "Measured on MgTiO3 (R-3): linear thermal expansion coefficient 7.9 10⁻⁶/K (powder, in the basal plane, 298 to 473 K, high-temperature XRD).", "Measured on MgTiO3 (R-3): linear thermal expansion coefficient 12.4 10⁻⁶/K (along c).", "Measured on MgTiO3 (R-3): linear thermal expansion coefficient 11.1 10⁻⁶/K (powder, along c, 298 to 473 K, high-temperature XRD).", "Measured on MgTiO3 (geikielite, R-3): linear thermal expansion coefficient 11 10⁻⁶/K (powder, along c, 298 K, 25 C value of fit over 25-890 C, X-ray diffraction).", "Measured on MgTiO3 (R-3): volume 10.25 Å³/atom (diffraction).", "Measured on MgTiO3 (R-3): volume 10.26 Å³/atom (diffraction)."], "structure": {"cell": {"a": 5.069, "c": 13.74}, "sites": [["Mg", "6a", 0, 0, 0], ["Ti", "6a", 0, 0, 0.2141], ["O", "18b", 0.0426, 0.3465, 0.2735]], "relaxed_in": "r²SCAN", "starting_structure": "a calculated one from the Materials Cloud three-dimensional crystals database, as copied in the data set Massive Atomic Diversity"}, "ground_state": {"method": "r²SCAN", "program": "dft", "energy_above_hull_meV_per_atom": 21, "magnetic_order": "none"}, "notes_on_the_results": {"notes": ["As a check, a set that samples the zone more coarsely (2 special wavevectors, in supercells of up to 20 atoms) gives a mean coefficient of 7.9 × 10⁻⁶/K and a mean Grüneisen parameter of 1.34, both at 300 K. Along an axis the two sets' coefficients differ by up to 0.1 × 10⁻⁶/K. Both sets were chosen by the learned potentials PET-OMAD and PET-MAD, which give 7.6 and 8.1 × 10⁻⁶/K for the mean coefficient at 300 K, on structures that the potentials relaxed and DFT didn't.", "In the coarser set of wavevectors, the Grüneisen parameters of the groups of modes differ by up to 0.06, and their mean frequencies by up to 2%.", "No mode at these wavevectors has a negative Grüneisen parameter.", "In DFT the crystal has no imaginary mode at the wavevectors that were calculated for these numbers, near the volume that zero-point motion gives it. It is stable throughout the zone in the learned potentials PET-OMAD, PET-MAD and PET-OMat, on structures that the potentials relaxed and DFT didn't.", "A separate calculation of its harmonic spectrum, by frozen waves, found no imaginary mode at its own wavevectors.", "The remaining notes are on the crystal's structure and ground state.", "The crystal lies 21 meV per atom above another structure of this formula, a measured one (COD 9003758) in space group R-3."]}, "run_times": {"this_property": ["The learned potential PET-OMAD, relaxation, and quasi-harmonic phonons in supercells (10-atom unit cell): 67 s on 4 vCPUs (AMD EPYC).", "The learned potential PET-MAD, relaxation, and quasi-harmonic phonons in supercells (10-atom unit cell): 80 s on 4 vCPUs (AMD EPYC).", "The learned potential PET-OMat, relaxation, and quasi-harmonic phonons in supercells (10-atom unit cell): 67 s on 4 vCPUs (AMD EPYC).", "r²SCAN single point, 98 runs: from 9 s (10 atoms, 6×6×6 k-mesh) to 30 s (20 atoms, 54 k-points) on 4 vCPUs (AMD EPYC), summing to 37 min.", "r²SCAN single point, 80 runs (40 atoms): from 10 s to 18 s (both of those: 24 k-points) on 16 vCPUs (AMD EPYC), summing to 19 min.", "Together these used 7.7 vCPU-hours."]}}